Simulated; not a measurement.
{"formula": "KOsH2Br8", "space_group": "P-1", "property": "refractive index and optical absorption", "method": {"name": "r²SCAN+rVV10 by independent particles, moved to HSE06's gap, without excitons, local fields, phonons or spin–orbit coupling", "program": "dft", "known_error": "We have no test on magnets, and in our tests on 54 other crystals with direct gaps over 1.2 eV, it missed the refractive index measured below the gap by 3% on average."}, "notes": ["In a magnet one shift for all transitions is crude, and those within an ion's own shell, which colour many such crystals, are missing. Local fields would lower the index and the absorption most for light polarised perpendicular to its layers. In our tests on four layered semiconductors, that index less the one within the layers was 0.2 to 0.6 too high, so a large birefringence may be half the real one, and a small one many times too small or of the wrong sign. If p, d or f levels of Os form a band edge, spin–orbit coupling mixes them, which can brighten a weak or forbidden transition, though not one that parity forbids, and can shrink the spread between polarisations.", "Spin–orbit coupling, which is left out, may change the gap and this spectrum.", "The onsets share the error of HSE06's gap. In our one test on a magnet of a 4d or 5d metal HSE06's gap was about 2 eV wider than the measured one, and in 44 magnetic insulators of 3d metals it missed by 0.7 eV on average.", "The remaining notes are on the crystal's structure and ground state.", "Without a U, the gap in r²SCAN+rVV10 of a compound with moments on an open d shell can be several times too narrow.", "With spin–orbit coupling a gap in r²SCAN+rVV10 is usually too narrow, so it needn't be nearer the real one than the gap without.", "The magnetic orders were compared without spin–orbit coupling, which is strong on Os, and can change which is lowest.", "r²SCAN+rVV10 can choose the wrong magnetic order, or give one to a crystal that really has none."], "structure": {"cell": {"a": 6.381, "b": 6.465, "c": 8.943, "alpha": 75.04, "beta": 81.82, "gamma": 78.23}, "sites": [["K", "1a", 0, 0, 0], ["Os", "1b", 0, 0, 0.5], ["H", "2i", 0.4332, 0.7236, 0.2764], ["Br", "2i", 0.1392, 0.2274, 0.2526], ["Br", "2i", 0.0988, 0.2433, 0.6387], ["Br", "2i", 0.3573, 0.7693, 0.5259], ["Br", "2i", 0.4864, 0.6984, 0.1171]], "relaxed_in": "r²SCAN+rVV10", "starting_structure": "a calculated one from the Alexandria database"}, "values": {"refractive_index_at_long_wavelengths": 2.22, "electronic_permittivity": 4.94, "refractive_index_at_589_nm": 2.29, "refractive_index_at_589_nm_by_polarisation": {"at 24° from a": 2.32, "at 36° from b": 2.26, "nearly perpendicular to the ab plane": 2.47}, "birefringence_at_long_wavelengths": 0.146, "birefringence_at_589_nm": 0.204, "abbe_number": null, "onset_of_direct_absorption_at_1_per_μm_eV": 1.65, "onset_above_band_gap_eV": 0.03, "onset_of_direct_absorption_at_10_per_μm_eV": 1.81, "direct_absorption_at_589_nm_per_μm": 22, "efficiency_of_an_ideal_solar_cell_0.5_μm_thick_by_direct_absorption_percent": 29.3}, "ground_state": {"method": "r²SCAN+rVV10", "program": "dft", "energy_above_hull_meV_per_atom": 21, "magnetic_order": "antiferromagnetic"}, "notes_on_the_results": {"notes": ["Every transition is moved up by 0.72 eV, which makes the least direct gap 1.63 eV, as in HSE06. That is also its band gap, to within 0.02 eV.", "The transition across r²SCAN+rVV10's least direct gap is weak: its Kane energy 2|p|²/m is 0.04 eV, as a mean over polarisations. No transition at that point up to 3.0 eV higher has a mean Kane energy of 1 eV.", "Some polarisation reaches 1 per μm at 1.64 eV, and at 1.80 eV all of them do, a spread of 0.16 eV. The first polarisation lies at 14° from b and the last perpendicular to the ab plane, 76° apart.", "Up to 9 eV, the mean ε₂, smoothed by 0.1 eV, has peaks of 4.6 at 2.0 eV, 4.7 at 2.7 eV, 3.1 at 4.7 eV and 4.6 at 6.8 eV.", "Light of 589 nm lies above the direct gap, so the index there is the real part of a complex one, which we haven't tested and which can change fast with the wavelength. The mean index doesn't rise from 656 nm to 486, where it is 2.48 and 2.42, so it has no Abbe number.", "Sunlight (AM1.5G) offers 24.8 mA/cm² above the band gap of 1.62 eV, of which a film 500 nm thick on a mirror, with no reflection at its front, absorbs 24.1. With only the radiative loss of a perfect absorber with that gap, a film's efficiency would be 29.3%."]}, "run_times": {"this_property": ["HSE06 single point with band energies (24 atoms, 12 k-points, bands at 6 k-points, spin-polarised): 57 s on 32 vCPUs (Intel Xeon).", "r²SCAN+rVV10 single point with independent-particle optics (24 atoms, 60 k-points, 216 bands, k·p interpolation between the k-points, spin-polarised): 2.7 min on 16 vCPUs (Intel Xeon).", "r²SCAN+rVV10 single point with independent-particle optics (24 atoms, 60 k-points, 1 k-point for the optics, 48 empty bands, spin-polarised): 63 s on 16 vCPUs (Intel Xeon).", "Together these used 90 vCPU-minutes."]}}